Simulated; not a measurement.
{"formula": "Mg2Rh5GeP2", "space_group": "P4/mbm", "property": "relaxed structure and formation energy", "method": {"name": "r²SCAN", "program": "dft", "known_error": "On compounds other than oxides and halides in our tests, it missed measured formation enthalpies by 0.06 eV per atom and volumes by 1.6% on average. Its competing phases and elements may have used any of our builds. Put on one zero, their energies agreed within 0.13 meV per atom in nine of ten, but about one magnetic run in fifty ended in another state."}, "notes": ["A learned potential took the relaxation's first steps, and DFT finished it. No distortion of lower symmetry was looked for, except any that an order of spins or orbitals brings, so the crystal may be unstable against one.", "The hull is built from a list of measured and predicted phases of these elements, in the same method. Most of those were relaxed by a learned potential and then loosely by DFT, which in a few left the potential's cell as it was.", "In our tests the cohesive energies of 22 transition metals missed by 0.4 eV per atom on average, and a compound carries its elements' errors in proportion.", "The states at the Fermi level are averaged over about 0.1 eV.", "A label such as Rh1 counts that element's sites, in the structure's order.", "Our list of phases has no other structure of this formula, so none was compared."], "structure": {"cell": {"a": 9.239, "c": 3.372}, "sites": [["Mg", "4g", 0.1713, 0.6713, 0], ["Rh", "2c", 0, 0.5, 0.5], ["Rh", "8j", 0.074, 0.2077, 0.5], ["Ge", "2a", 0, 0, 0], ["P", "4g", 0.3711, 0.8711, 0]], "relaxed_in": "r²SCAN", "before_relaxation": {"source": "a calculated one from the Alexandria database", "space_group": "P4/mbm", "cell": {"a": 9.322, "c": 3.395}, "sites": [["Mg", "4g", 0.1716, 0.6716, 0], ["Rh", "2c", 0, 0.5, 0.5], ["Rh", "8j", 0.0738, 0.2076, 0.5], ["Ge", "2a", 0, 0, 0], ["P", "4g", 0.3712, 0.8712, 0]]}}, "values": {"formation_energy_eV_per_atom": -0.706, "energy_above_hull_meV_per_atom": 54, "cohesive_energy_eV_per_atom": 4.83, "band_gap_eV": 0.0, "states_at_fermi_level_per_eV_per_atom": 0.33, "unenhanced_sommerfeld_coefficient_mJ_per_K2_per_mol_of_atoms": 0.77, "density_g_per_cm3": 8.05, "volume_Å3_per_atom": 14.39, "magnetic_order": "none", "dimensions_of_bonding": 3, "is_polar": false, "nearest_neighbours_Å": {"Rh–P": 2.32, "Mg–P": 2.61, "Rh–Ge": 2.64}, "neighbours": {"Mg": "3 P (1 at 2.61 and 2 at 2.80 Å) and 6 Rh (2 at 2.80 and 4 at 2.91 Å)", "Rh1": "4 P at 2.38 Å, 4 Rh at 2.79 Å and 4 Mg at 2.80 Å", "Rh2": "2 P at 2.32 Å (93° apart), 2 Ge at 2.64 Å, 4 Rh (1 at 2.79, 1 at 2.85 and 2 at 2.88 Å) and 2 Mg at 2.91 Å", "Ge": "8 Rh at 2.64 Å [cube]", "P": "6 Rh (4 at 2.32 and 2 at 2.38 Å) and 3 Mg (1 at 2.61 and 2 at 2.80 Å)"}, "shortest_distances_of_other_pairs_Å": {"Mg–Mg": 3.37, "Ge–Ge": 3.37, "Mg–Ge": 3.42}, "lowest_mixture_of_other_formulas": [{"formula": "Mg4Rh4P3", "space_group": "C2/c", "share_of_atoms": 0.35, "formation_energy_eV_per_atom": -0.817, "structure_is_from": "our own calculations"}, {"formula": "MgRh2Ge", "space_group": "Fm-3m", "share_of_atoms": 0.291, "formation_energy_eV_per_atom": -0.639, "structure_is_from": "the Materials Project"}, {"formula": "Rh2P", "space_group": "Fm-3m", "share_of_atoms": 0.286, "formation_energy_eV_per_atom": -0.844, "structure_is_from": "the Materials Project"}, {"formula": "Rh4Ge3P", "space_group": "Pmc2_1", "share_of_atoms": 0.073, "formation_energy_eV_per_atom": -0.649, "structure_is_from": "our own calculations"}], "energy_above_that_mixture_meV_per_atom": 54}, "notes_on_the_results": {"notes": ["Through its 3 P, Mg shares edges with 1 Mg and 2 Rh, and corners with 4 Mg (Mg–P–Mg 127°) and 14 Rh. Through its 4 P, Rh1 shares edges with 4 Mg and 6 Rh, and corners with 4 Mg and 8 Rh (Rh–P–Rh 137°). Through its 2 P, Rh2 shares edges with 2 Rh, and corners with 6 Mg and 6 Rh (Rh–P–Rh 93 to 144°). That count leaves out Ge.", "The formation energy is relative to hcp Mg, fcc Rh, diamond Ge and black P (measured enthalpies usually start from red P or else from white P, which lies higher).", "No lower state came from starting with parallel spins."]}, "run_times": {"relaxation_and_ground_state": ["The learned potential PET-MAD, first guess at the structure, which DFT may not use (20 atoms): 25 s on 4 vCPUs (AMD EPYC).", "r²SCAN single point, 4 runs (20 atoms): from 18 s (32 k-points, spin-polarised) to 48 s (108 k-points, spin-polarised, light settings) on 4 vCPUs (Intel Xeon), summing to 2.2 min.", "r²SCAN single point (20 atoms, 324 k-points): 21 s on 16 vCPUs (Intel Xeon).", "r²SCAN relaxation (20 atoms, 126 k-points, 5 steps): 20 s on 16 vCPUs (Intel Xeon).", "r²SCAN single point with band energies (20 atoms, 144 k-points, bands at 108 k-points): 32 s on 16 vCPUs (Intel Xeon).", "Together these used 30 vCPU-minutes."]}}